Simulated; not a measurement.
{"formula": "Fe9O10", "space_group": "P-1", "property": "a calculation that gave no result", "of": {"calculation": "magnetocrystalline anisotropy", "settings": {"functional": "r2SCAN", "self-consistent": false}}, "method": {"name": "magnetocrystalline anisotropy, for the crystal as relaxed in r²SCAN+U (U = 2.5 eV on Fe)", "program": "dft"}, "notes": ["The remaining notes are on the crystal's structure and ground state.", "In our tests on oxides, the gap in r²SCAN with a U missed measured ones by 0.5 eV on average, and was about as often too wide as too narrow.", "r²SCAN+U can choose the wrong magnetic order, or give one to a crystal that really has none."], "caution": "The crystal's structure or ground state is in some doubt; see the notes after the results.", "structure": {"cell": {"a": 5.263, "b": 6.1, "c": 6.821, "alpha": 103.55, "beta": 97.33, "gamma": 107.57}, "sites": [["Fe", "1a", 0, 0, 0], ["Fe", "2i", 0.1928, 0.8909, 0.3869], ["Fe", "2i", 0.2004, 0.4022, 0.3845], ["Fe", "2i", 0.3705, 0.7906, 0.8011], ["Fe", "2i", 0.4134, 0.3057, 0.8039], ["O", "2i", 0.1101, 0.9481, 0.7036], ["O", "2i", 0.1197, 0.4406, 0.6797], ["O", "2i", 0.3197, 0.329, 0.1122], ["O", "2i", 0.3304, 0.8656, 0.0975], ["O", "2i", 0.4992, 0.2341, 0.4827]], "relaxed_in": "r²SCAN+U (U = 2.5 eV on Fe)", "starting_structure": "a calculated one from the Materials Project"}, "ground_state": {"method": "r²SCAN+U", "program": "dft", "energy_above_hull_meV_per_atom": 42, "magnetic_order": "ferrimagnetic"}, "notes_on_the_results": {"notes": ["The anisotropy is not settled, since the spins' response to spin–orbit coupling comes out unstable. An unstable response may be the method's fault, or the calculated collinear order may be no minimum.", "The remaining notes are on the crystal's structure and ground state.", "The lowest calculated mixture of competing phases rests on the fitted energy of Fe, with which that metal's compounds are usually off by 0.1 eV for each of its atoms, and seldom by over 0.3. Alloys and other metal-rich compounds of Fe are left out in r²SCAN+U, and one of them might lower the mixture."]}, "run_times": {"this_calculation": ["r²SCAN single point with force-theorem magnetic anisotropy, stopped by an error, 3 runs (19 atoms, 60 k-points, spin-polarised): 47 s to 2.3 min each on 16 vCPUs, summing to 4.3 min."]}}